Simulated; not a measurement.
{"formula": "Tl2ThBr4Cl2", "space_group": "C2/m", "property": "band gap", "method": {"name": "HSE06, without phonons or spin–orbit coupling, but for the values that name the coupling", "program": "dft", "known_error": "In our tests on ten halides of Tl or Pb, HSE06 without spin–orbit coupling missed the measured gap by 0.3 eV on average, either way."}, "notes": ["The change that spin–orbit coupling makes to the gap is from HSE06 made self-consistent with it.", "In our tests on five halides of Tl or Pb, HSE06's gap with the coupling was 0.4 to 1.0 eV narrower than the measured one.", "Coordinates of k are in the reciprocal axes of the conventional cell."], "caution": "The crystal's structure or ground state is in some doubt; see the notes after the results.", "structure": {"cell": {"a": 12.911, "b": 7.608, "c": 7.773, "beta": 127.88}, "sites": [["Tl", "4i", 0.2402, 0, 0.745], ["Th", "2a", 0, 0, 0], ["Br", "8j", 0.0487, 0.2584, 0.793], ["Cl", "4i", 0.2524, 0, 0.3416]], "relaxed_in": "r²SCAN+rVV10", "starting_structure": "a calculated one from the Alexandria database"}, "values": {"band_gap_eV": 4.36, "gap_type": "indirect", "valence_top_at": "zone-boundary point k = (0.5, 0.5, −0.5)", "conduction_bottom_at": "zone-boundary point k = (1, 0, 0)", "least_direct_gap_eV": 4.45, "least_direct_gap_at": "zone-boundary point k = (1, 0, 0)", "band_gap_with_spin_orbit_eV": 4.07, "least_direct_gap_with_spin_orbit_eV": 4.14}, "ground_state": {"method": "r²SCAN+rVV10", "program": "dft", "energy_above_hull_meV_per_atom": 43, "band_gap_eV": 3.81, "band_gap_with_spin_orbit_eV": 3.5, "magnetic_order": "none"}, "notes_on_the_results": {"notes": ["The remaining notes are on the crystal's structure and ground state.", "The crystal's relaxation moved far from the starting structure."]}, "run_times": {"this_property": ["HSE06 single point with band energies (9 atoms, 16 k-points, bands at 6 k-points): 13 s on 16 vCPUs (Intel Xeon).", "HSE06 single point (9 atoms, 16 k-points): 9 s on 16 vCPUs (Intel Xeon).", "HSE06+SOC single point (9 atoms, 16 k-points): 85 s on 16 vCPUs (Intel Xeon).", "Together these used 29 vCPU-minutes."]}}